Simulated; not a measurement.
{"material": "amorphous MgO on InAlAs₂", "family": "amorphous insulators on silicon, germanium and other cubic channels", "design": {"channel": "InAlAs2", "host": "Mg", "guest": null, "share": 0.4, "nitrogen": 0}, "what": "band alignment of amorphous MgO and InAlAs₂(001), as the mean of 10 stacks", "method": "A stack is periodic, with two abrupt interfaces on InAlAs₂(001), and has no native oxide, interlayer, hydrogen or fixed charge. Both of the channel's faces end in Al and In. The insulator has just enough extra anions to take the electrons of the faces' cut bonds. The channel is an unstrained, ordered cell of eight atoms, and not a random alloy. The insulator was melted and quenched between the faces by the learned potential PET-MAD, with every mass set to 25 u, under restraints that keep the channel whole, its back bonds free of anions, the anions apart and the film unpolarised. Then r²SCAN relaxed it for up to about eight steps at one k-point, with the channel's inner planes held, and lined up the two sides by the potentials at their atoms. The insulator's edges are medians over 6 cells of the glass alone, which PET-MAD quenched and r²SCAN relaxed. They are from PBE0 with 1/ε∞ of exact exchange, in one snapshot of PET-MAD's zero-point and 300 K vibrations. The channel's edges are HSE06's at r²SCAN's lattice, with the valence edge raised as spin–orbit coupling raises r²SCAN's. The code is our DFT code, but for the channel's lattice and spin–orbit shift and the glass's ε∞, which are VASP's. The optical permittivity is from r²SCAN in VASP.", "check_against_measurements": {"summary": "This method failed its check, against internal photoemission from one group on 12 channels and photoemission from seven groups on silicon. Between channels, a change in the insulator's conduction edge over the channel's valence edge was 0.68 eV off (root mean square), where 0.5 was allowed and predicting no change gives 0.70. A change of insulator was 0.69 eV off for electrons, against 0.64, and 0.87 for holes, against 0.92. Without silica, both were about twice as far off as predicting no change. Against internal photoemission, the conduction edges of insulators other than silica lay 0.5 eV too low on silicon, on average, and 0.5 eV too high on germanium. Barriers for holes were 0.7 eV too high on average, and Al₂O₃'s and HfO₂'s on silicon 0.9 to 2.3 eV too high. Nine of the alloy channels weren't compared, SiGe among them. The channel's gap, which the barrier for electrons subtracts, is unchecked, as are the density, the permittivity and the bonds.", "properties": {}}, "caveats": ["The potential feels no long-range field, and it sets where the ions near the interface end up, and so the interface's dipole. Melting eight pairs again in r²SCAN moved their mean barriers by up to 0.7 eV, and the standard errors leave that out.", "A stack has a gap if r²SCAN gives it over 0.3 eV at its one k-point. The others are averaged in, and the mean is unsound if they are the majority.", "By our own rule, a cell is partly crystallised if its cations' strongest Bragg peak is over half a perfect crystal's. Glassy ones have 0.15 to 0.4 of it, and some lie between.", "The hybrid's gaps of these glasses can miss those of real films by about 2 eV either way. Silica's is 9.9 eV against a measured 8.9 (Afanas'ev and Stesmans, 2000)."], "percent_of_stacks_with_a_gap": 100.0, "channel_gap_ev": 1.361, "values": {"electron_barrier_ev": 1.332, "hole_barrier_ev": 2.968, "insulator_gap_ev": 5.66, "density_g_cm3": 2.906, "optical_permittivity": 2.899}, "standard_errors_of_sampling": {"electron_barrier_ev": 0.099, "hole_barrier_ev": 0.09, "insulator_gap_ev": 0.04, "density_g_cm3": 0.02, "optical_permittivity": 0.012}, "standard_deviation_between_stacks_ev": 0.258, "with_the_glass_edges_from": {"r2scan": {"electron_barrier_ev": 0.733, "hole_barrier_ev": 1.281}, "hse06": {"electron_barrier_ev": 0.86, "hole_barrier_ev": 2.094}, "dielectric_dependent_pbe0_at_rest": {"electron_barrier_ev": 1.451, "hole_barrier_ev": 3.135}}, "partly_crystallised_but_counted_with_the_rest": {"stacks": "0 of 10", "cells_of_the_glass": "0 of 6"}, "definitions": "The barrier for holes is the channel's valence edge less the insulator's, and that for electrons is the insulator's conduction edge less the channel's. By our own rule, the glass's valence edge passes over one filled level for every 20 anions, which in oxides usually puts it 0.2 to 0.7 eV under the highest, and with nitrogen can put it further. Its conduction edge passes over up to as many empty levels that are spread over fewer than ten atoms.", "run_times": ["r²SCAN and HSE06 on the channel's crystal in our DFT code (8 atoms): 322 s on 16 vCPUs (Intel Xeon).", "melt, quench and vibrations of the glass with PET-MAD, 6 runs (132 atoms): 2,167 to 2,276 s each on 4 vCPUs (AMD EPYC).", "r²SCAN relaxation of the glass in our DFT code, 6 runs (132 atoms): 111 to 925 s each on 16 vCPUs (AMD EPYC, Intel Xeon).", "levels of the glass in our DFT code, once with HSE06 and twice with dielectric-dependent PBE0, 6 runs (132 atoms): 323 to 548 s each on 16 vCPUs (AMD EPYC).", "melt and quench of the insulator on the channel with PET-MAD, 10 runs (282 atoms): 915 to 1,533 s each on 16 vCPUs (AMD EPYC, Intel Xeon).", "r²SCAN relaxation of the stack in our DFT code, 10 runs (282 atoms): 214 to 809 s each on 16 vCPUs (AMD EPYC, Intel Xeon)."]}